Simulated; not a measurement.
{"formula": "CeCuS2", "space_group": "P2_1/c", "property": "Bader charges", "method": {"name": "r²SCAN, with Bader's analysis of the density", "program": "our DFT code", "known_error": "In our tests on over 100 crystals, our DFT code's and VASP's mean charges of an element differed by 0.01 e in the median, and by about 0.3 e at most, in perchlorates, where our DFT code's match a calculation with all the electrons."}, "notes": ["Sites are numbered by element in the order of the structure's list, and are given only where an element's atoms differ by 0.05 e or more.", "A Bader charge is not an oxidation state: in a salt it's usually smaller, and in an alloy it also counts how the atoms share the space.", "Our own script averages the atoms' charges, and gives any maximum of the density on a bond between two like atoms of a non-metal or metalloid to those atoms.", "The remaining notes are on the crystal's structure and ground state.", "A real form can lie above another if it is made at high pressure or temperature. DFT can also misrank two forms, as r²SCAN puts rutile above anatase, and hcp Co above bcc.", "r²SCAN leaves the 4f electron of trivalent Ce at the Fermi level, which can make an insulator a metal. A partly filled 4f shell has several states in r²SCAN, and a calculation can end in one that is up to 0.1 eV per atom above the lowest.", "Beside the open 4f shell of trivalent Ce, Eu or Yb, the gap in r²SCAN usually opens at the 4f levels, and was 4 to 8 times too narrow in our tests on five oxides.", "r²SCAN can choose the wrong magnetic order, or give one to a crystal that really has none."], "caution": "The crystal's structure or ground state is in some doubt; see the notes after the results.", "structure": {"cell": {"a": 6.567, "b": 7.232, "c": 6.875, "beta": 98.09}, "sites": [["Ce", "4e", 0.1907, 0.0533, 0.3038], ["Cu", "4e", 0.4241, 0.66, 0.4493], ["S", "4e", 0.0897, 0.7257, 0.4981], ["S", "4e", 0.4151, 0.1171, 0.7229]], "relaxed_in": "r²SCAN", "starting_structure": "a measured one from the Crystallography Open Database"}, "values": {"mean_charges_e": {"Ce": 1.85, "Cu": 0.45, "S": -1.15}, "charges_of_unlike_sites_e": {"S1": -1.19, "S2": -1.11}, "mean_basin_volumes_Å3": {"Ce": 19.6, "Cu": 13.0, "S": 24.1}}, "ground_state": {"method": "r²SCAN", "program": "our DFT code", "energy_above_hull_meV_per_atom": 8, "magnetic_order": "ferromagnetic", "kind_of_order_is_decided_in_this_method": false}, "notes_on_the_results": {"notes": ["The remaining notes are on the crystal's structure and ground state.", "The crystal lies 8 meV per atom above another structure of this formula, one from Alexandria in space group Pnma.", "The magnetic order is undecided, since the lowest states are too close to rank with confidence.", "The gap depends on the order: in r²SCAN and on the same k-points, another state, with opposed spins and no net moment, has a gap that is 0.11 eV wider."]}, "run_times": {"this_property": ["Our DFT code, r²SCAN single point with Bader charges (16 atoms, 150 k-points, spin-polarised): 10 min on 16 vCPUs (AMD EPYC)."]}}